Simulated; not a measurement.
{"formula": "Ni11Ge2Se4", "space_group": "P4mm", "property": "band gap", "method": {"name": "HSE06, without phonons or spin–orbit coupling", "program": "dft", "known_error": "In our tests HSE06 left no gap in two magnets that are measured to have one of about 1 eV or more."}, "notes": ["The calculation keeps the crystal's symmetry, so it could miss a gap that needs orbitals or charges to order, or atoms to pair."], "caution": "Some of these results are doubtful; see the notes after them.", "values": {"band_gap_eV": 0.0, "sizes_of_the_largest_moments_within_atomic_spheres_μB": {"Ni": 0.97, "Se": 0.13}}, "structure": {"cell": {"a": 3.572, "c": 18.1}, "sites": [["Ni", "1a", 0, 0, 0], ["Ni", "1a", 0, 0, 0.302], ["Ni", "1b", 0.5, 0.5, 0.5043], ["Ni", "2c", 0.5, 0, 0.0956], ["Ni", "2c", 0.5, 0, 0.4084], ["Ni", "2c", 0.5, 0, 0.5996], ["Ni", "2c", 0.5, 0, 0.9046], ["Ge", "1a", 0, 0, 0.503], ["Ge", "1b", 0.5, 0.5, 1], ["Se", "1a", 0, 0, 0.1765], ["Se", "1a", 0, 0, 0.8231], ["Se", "1b", 0.5, 0.5, 0.3191], ["Se", "1b", 0.5, 0.5, 0.681]], "relaxed_in": "r²SCAN+rVV10", "starting_structure": "a calculated one from the Materials Project"}, "ground_state": {"method": "r²SCAN+rVV10", "program": "dft", "energy_above_hull_meV_per_atom": 24, "band_gap_eV": 0.0, "magnetic_order": "ferrimagnetic", "kind_of_order_is_decided_in_this_method": false}, "notes_on_the_results": {"notes": ["Neither spin has a gap at the Fermi level in HSE06.", "The moments change markedly in HSE06: one on Ni is 0.97 μB, against 0.04 μB in r²SCAN+rVV10.", "HSE06's run for the gap ends with other moments than the ground state's: the net moment per formula unit goes from 0.04 to 1.29 μB and the moment on one Ni goes from 0.04 to 0.97 μB.", "The remaining notes are on the crystal's structure and ground state.", "The magnetic order is undecided, since the lowest states are too close to rank with confidence. DFT often gives a metal weak moments that the real one lacks, so this one's may not be real."]}, "run_times": {"this_property": ["HSE06 single point with band energies, 2 runs (17 atoms, 98 k-points, bands at 10 k-points, spin-polarised): 4.1 to 6.2 min each on 32 vCPUs (Intel Xeon).", "PBEsol+U single point, 2 runs (17 atoms, 16 k-points, spin-polarised): 16 to 34 s each on 4 vCPUs (Intel Xeon).", "PBEsol+U search for the lowest filling of the orbitals (17 atoms, 16 k-points, spin-polarised, light settings): 4.4 min on 4 vCPUs (Intel Xeon 6975P-C).", "Together these used 5.9 vCPU-hours."]}}